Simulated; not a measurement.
{"formula": "Rb2Zn(H2P2O7)2·2H2O", "space_group": "P-1", "property": "lattice thermal conductivity", "of": {"temperature_K": 300}, "method": {"name": "the phonons' Boltzmann equation with three-phonon, four-phonon and isotope scattering, and wave-like tunnelling between branches, on forces from r²SCAN", "program": "The DFT code, phono3py 4.13 and FourPhonon 1.3, with our own scripts for the force constants", "known_error": "In our tests near 300 K, some in PBEsol, crystals that were too anharmonic for this method or had imaginary modes came out at 0.3 to 4 times the measured value."}, "notes": ["The crystal is taken as perfectly ordered, and any mixing of its elements on one kind of site, as in a solid solution, would usually lower the conductivity, and greatly if their masses differ widely.", "Wavevectors q are in the reciprocal axes of the conventional cell.", "The remaining notes are on the crystal's structure and ground state.", "The gap in r²SCAN is typically 20 to 30% too narrow, by our tests."], "caution": "Some of these results are doubtful; see the notes after them.", "structure": {"cell": {"a": 6.93, "b": 7.382, "c": 7.735, "alpha": 81.46, "beta": 70.85, "gamma": 85.33}, "sites": [["Rb", "2i", 0.4023, 0.7777, 0.2084], ["Zn", "1a", 0, 0, 0], ["H", "2i", 0.1163, 0.3208, 0.7902], ["H", "2i", 0.1208, 0.1861, 0.6478], ["H", "2i", 0.2369, 0.4639, 0.0424], ["H", "2i", 0.4239, 0.2338, 0.4176], ["P", "2i", 0.1551, 0.2324, 0.2576], ["P", "2i", 0.2616, 0.6951, 0.7457], ["O", "2i", 0.0537, 0.2125, 0.7747], ["O", "2i", 0.0864, 0.7339, 0.6475], ["O", "2i", 0.1908, 0.1147, 0.1064], ["O", "2i", 0.2345, 0.1562, 0.4134], ["O", "2i", 0.2462, 0.4255, 0.1724], ["O", "2i", 0.2373, 0.5015, 0.8444], ["O", "2i", 0.2537, 0.8418, 0.8633], ["O", "2i", 0.4533, 0.7084, 0.5691]], "relaxed_in": "r²SCAN", "starting_structure": "a calculated one from the Materials Project"}, "values": {"conductivity_W_per_m_K": null}, "ground_state": {"method": "r²SCAN", "program": "dft", "energy_above_hull_meV_per_atom": 0, "magnetic_order": "none"}, "notes_on_the_results": {"notes": ["The conductivity isn't settled, since the calculation gives its phonons a mean width of 8.4% of their frequencies, which is too wide for the method, whose limit is 8%. That width may be the method's error, since the crystal has stiff bonds, with phonons up to 3483 cm⁻¹, and where such bonds swing, as in a molecular ion, this method can overstate four-phonon scattering. Without four-phonon scattering, whose calculated rates are unsure once they are so high, the mean width would be 3.7%. The fitted force constants give no imaginary phonon.", "The solution itself came to 1.02 W/(m K), as a mean over directions. That and the figures below may be far off, and count as no values. In our tests, crystals that were too anharmonic mostly came out at 0.4 to 0.9 times their measured conductivities, but CuI at 4 times. The force constants were fitted to the forces in 142 randomly displaced supercells, with Born charges found by perturbation theory with r²SCAN.", "By direction, the solution came to 1.11 W/(m K) along a, 0.99 along b and 1.10 along c, and its principal values are 0.88, 0.89 and 1.29. The lowest lies 32° from the normal to a and c.", "The heat capacity is 1.94 MJ/(m³ K). In displacements as large as classical thermal motion's, the cubic forces are 16% of the harmonic ones. The strongest bonds set that figure, which says little of a loosely held atom. Over all the modes, most of which carry little heat, the phonons' widths are on average 8.4% of their frequencies, and would be 3.7% without four-phonon scattering. Four-phonon collisions make 30% of the scattering of those that carry the heat.", "Half of the heat is carried by phonons below 37 cm⁻¹, and nine tenths below 222, in a spectrum that reaches 3483 and whose widest gap runs from 1658 to 2558. Half is carried by free paths of over 7.8 nm, in modes that hold 0.86% of the heat capacity. Half is carried by phonons that are faster than 2.0 km/s, and half by those that live longer than 3.3 ps. These medians follow whichever modes still carry the heat, so more scattering can raise them.", "By frequency, in steps of 50 cm⁻¹ from zero, the shares of the heat are 72, 11, 4, 3, 2, 1, 2 and 1%, with 5% above 400. By branch, counted from the lowest at each wavevector, the first 6 carry 29, 33, 12, 1, 1 and 1%, and the other 87 together 23%.", "These are the 8 modes with the largest shares of the heat on this mesh of 175 wavevectors, each with its number of equivalent wavevectors, its frequency, speed and lifetime, and their joint share: branch 2 at q = (1/7, 0, 0), ×2, 13 cm⁻¹, 2.5 km/s, 21 ps, 4.7%; branch 2 at q = (0, 1/5, 0), ×2, 17 cm⁻¹, 2.0 km/s, 16 ps, 3.2%; branch 2 at q = (1/7, −1/5, 0), ×2, 28 cm⁻¹, 3.2 km/s, 5.8 ps, 2.4%; branch 1 at q = (0, 1/5, 0), ×2, 15 cm⁻¹, 2.6 km/s, 6.7 ps, 2.3%; branch 1 at q = (0, 0, 1/5), ×2, 14 cm⁻¹, 1.4 km/s, 23 ps, 2.1%; branch 3 at q = (0, 0, 1/5), ×2, 38 cm⁻¹, 3.6 km/s, 3.3 ps, 2.1%; branch 2 at q = (1/7, 0, 1/5), ×2, 30 cm⁻¹, 2.8 km/s, 5.4 ps, 2.0%; branch 1 at q = (1/7, 0, 1/5), ×2, 17 cm⁻¹, 2.0 km/s, 8.0 ps, 1.6%. The modes nearest Γ also stand for the longer waves that the mesh misses, so their shares, and those of the lowest frequencies, depend on the mesh. The four-phonon rates are sampled at random, so the lifetime and share of a mode that is scattered mostly that way can be far off.", "It would be 29% higher without four-phonon scattering, the same with one isotope of each element, and the same by relaxation times. Tunnelling between modes gives 51% of it, or 0.52 W/(m K), which is left out of the shares of the heat above. Our own correction for the longest sound waves, which phono3py's mesh samples poorly, gives 8% of the conductivity. In grains of 100 nm, whose walls scatter every phonon, it is 0.97 W/(m K), or 95% as much. That includes 0.52 W/(m K) of tunnelling, which was calculated again with the walls' scattering added to the modes' widths. Of the heat in those grains, tunnelling aside, half is carried below 38 cm⁻¹ and nine tenths below 243, and the lowest three branches carry 71%. With tunnelling, the conductivity within such a grain is 1.06 W/(m K) along a, 0.94 along b and 1.05 along c. Tunnelling isn't calculated again for the mean values without four-phonon scattering and with one isotope of each element, but is held at 0.52 W/(m K).", "By the fitted force constants, the lowest optical mode at Γ is 49 cm⁻¹, with 44% of its kinetic energy on Rb, 40% on O and 15% on P; and the lowest mode of the waves that double the cell, at q = (0, 0, 1/2), is 24 cm⁻¹, moving the atoms mostly along a, with 38% of its kinetic energy on O, 31% on Rb, 18% on P and 11% on Zn. Under 40 cm⁻¹ the fit can be off by tens of cm⁻¹, and can hide a weak instability. A mode can be low because its atoms are heavy, so these shares needn't show which atom is held most loosely.", "At 300 K its phonons are strongly damped. Heat then also shifts their frequencies, which is left out, and can change the value by a third or more. The widths and the four-phonon share may be too high, and the conductivity too low, since the crystal has stiff bonds, with phonons up to 3483 cm⁻¹, and where such bonds swing, as in a molecular ion, this method can overstate four-phonon scattering. Hydrogen's zero-point motion is large, and its effect on the force constants is left out. In our test, r²SCAN gave LiH 1.5 times its measured conductivity, and NaH 3 times a pressed pellet's.", "A separate calculation of its harmonic spectrum, by frozen waves, found no imaginary mode at its own wavevectors."]}, "run_times": {"this_property": ["Drawing of randomly displaced supercells: 5 s on 4 vCPUs (AMD EPYC).", "r²SCAN single point, 144 runs: from 5 s (93 atoms, 4 k-points) to 30 s (155 atoms, 4 k-points) on 16 vCPUs, summing to 29 min.", "r²SCAN single point, 2 runs (93 atoms, 2 k-points): 15 s each on 4 vCPUs (Intel Xeon).", "r²SCAN DFPT permittivity and Born charges with their ground state (31 atoms, 36 k-points, further k-points of its own for the field's response): 15 s on 16 vCPUs (Intel Xeon).", "phono3py and FourPhonon, phonon Boltzmann transport with three-phonon scattering and randomly sampled four-phonon processes, after a fit of force constants to given forces (31 atoms, 175 three-phonon q-points): 32 min on 32 vCPUs (AMD EPYC).", "Together these used 25 vCPU-hours."]}}